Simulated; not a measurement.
{"formula": "In2SbP", "space_group": "Cm", "property": "refractive index and optical absorption", "method": {"name": "r²SCAN+rVV10 by independent particles, moved to HSE06's gap, without excitons, local fields, phonons or spin–orbit coupling", "program": "dft", "known_error": "In our tests on 54 crystals with direct gaps over 1.2 eV, it missed the refractive index measured below the gap by 3% on average, while Abbe numbers were about a quarter too high, and absorption near the edge was often only half the measured."}, "notes": ["The remaining notes are on the crystal's structure and ground state.", "The ground state's two gaps alone don't show whether spin–orbit coupling has inverted the bands."], "caution": "Some of these results are doubtful; see the notes after them.", "structure": {"cell": {"a": 14.506, "b": 4.379, "c": 7.604, "beta": 100.09}, "sites": [["In", "2a", 0, 0, 0], ["In", "2a", 0.231, 0, 0.7496], ["In", "2a", 0.4771, 0, 0.4551], ["In", "2a", 0.7456, 0, 0.2123], ["Sb", "2a", 0.4272, 0, 0.7959], ["Sb", "2a", 0.6729, 0, 0.5327], ["P", "2a", 0.1799, 0, 0.0533], ["P", "2a", 0.9248, 0, 0.2823]], "relaxed_in": "r²SCAN+rVV10", "starting_structure": "a calculated one from the Alexandria database"}, "values": {"refractive_index_at_long_wavelengths": 3.45, "electronic_permittivity": 11.9, "refractive_index_at_589_nm": 3.98, "refractive_index_at_589_nm_by_polarisation": {"along b": 3.76, "nearly perpendicular to the ab plane": 4.03, "at 3° from a": 4.15}, "birefringence_at_long_wavelengths": 0.072, "birefringence_at_589_nm": 0.383, "abbe_number": null, "onset_of_direct_absorption_at_1_per_μm_eV": 0.79, "onset_above_band_gap_eV": 0.29, "onset_of_direct_absorption_at_10_per_μm_eV": 1.97, "direct_absorption_at_589_nm_per_μm": 12, "efficiency_of_an_ideal_solar_cell_0.5_μm_thick_by_direct_absorption_percent": 13.0}, "ground_state": {"method": "r²SCAN+rVV10", "program": "dft", "energy_above_hull_meV_per_atom": 33, "magnetic_order": "none"}, "notes_on_the_results": {"notes": ["Every transition is moved up by 0.28 eV, which makes the least direct gap 0.51 eV, as in HSE06. That is also its band gap.", "The transition across r²SCAN+rVV10's least direct gap, at Γ, is allowed: its Kane energy 2|p|²/m is 3.53 eV, as a mean over polarisations.", "Some polarisation reaches 1 per μm at 0.54 eV, and at 0.85 eV all of them do, a spread of 0.31 eV. The first polarisation lies along b and the last at 33° from a, 90° apart.", "Up to 8 eV, the mean ε₂, smoothed by 0.1 eV, has a peak of 22 at 4.3 eV.", "Light of 589 nm lies above the direct gap, so the index there is the real part of a complex one, which we haven't tested and which can change fast with the wavelength. The mean index rises by 0.0866 from 656 to 486 nm, for an Abbe number of 34.5, which doesn't count, since the crystal absorbs at or near those wavelengths.", "Sunlight (AM1.5G) offers 66.6 mA/cm² above the band gap of 0.51 eV, of which a film 500 nm thick on a mirror, with no reflection at its front, absorbs 58.0. With only the radiative loss of a perfect absorber with that gap, a film's efficiency would be 13.0%. That is as uncertain as the absorption near the edge.", "The shift exceeds the gap that it corrects, so the strength of the absorption near the edge is uncertain. If p, d or f levels of Sb form a band edge, spin–orbit coupling mixes them, which can shrink the spread between polarisations.", "Spin–orbit coupling, which is left out, narrows the least direct gap by 0.11 eV, and may move the onsets by as much.", "The onsets share the error of HSE06's gap. In our tests on 27 semiconductors to which it gave under 1 eV, HSE06 missed the measured gap by 0.2 eV on average.", "The remaining notes are on the crystal's structure and ground state.", "In r²SCAN+rVV10, a gap as narrow as this crystal's is often half the real one, or less."]}, "run_times": {"this_property": ["HSE06 single point with band energies, 2 runs (8 atoms, 72 k-points): 26 s (bands at 2 k-points) and 29 s (bands at 5 k-points) on 16 vCPUs (AMD EPYC).", "r²SCAN+rVV10 single point with independent-particle optics (8 atoms, 128 k-points, 89 bands, k·p interpolation between the k-points): 78 s on 4 vCPUs (AMD EPYC).", "r²SCAN+rVV10 single point with independent-particle optics (8 atoms, 128 k-points, 1 k-point for the optics, 11 empty bands): 53 s on 4 vCPUs (AMD EPYC).", "Together these used 23 vCPU-minutes."]}}